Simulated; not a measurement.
{"formula": "C32H28N4NiO8", "space_group": "P-1", "property": "band gap and magnetic moments under pressure", "method": {"name": "r²SCAN+rVV10, from cells of slightly less and more volume with the shape and atoms relaxed, at 0 K", "program": "dft", "known_error": "In our tests of r²SCAN on nine mostly stiff crystals without moments, the gap's dE/d ln V was on average 1.0 eV from the measured one and its dE/dP 7 meV per GPa, though a soft crystal's error per GPa can be many times that, and those tests say nothing of a magnet's slopes."}, "notes": ["Its molecules, chains or layers are only weakly bound to one another, so the modulus, and any slope per GPa, is rough.", "The remaining notes are on the crystal's structure and ground state.", "Without a U, the gap in r²SCAN+rVV10 of a compound with moments on an open d shell can be several times too narrow.", "r²SCAN+rVV10 can choose the wrong magnetic order, or give one to a crystal that really has none."], "caution": "Some of these results are doubtful; see the notes after them.", "structure": {"cell": {"a": 7.457, "b": 10.567, "c": 10.661, "alpha": 61.64, "beta": 88.8, "gamma": 74.69}, "sites": [["N", "2i", 0.0626, 0.697, 0.6409], ["N", "2i", 0.1126, 0.1697, 0.8667], ["H", "2i", 0.0817, 0.3781, 0.4606], ["H", "2i", 0.0641, 0.7163, 0.7264], ["H", "2i", 0.139, 0.664, 0.2084], ["H", "2i", 0.0755, 0.9441, 0.6506], ["H", "2i", 0.1561, 0.3977, 0.2953], ["H", "2i", 0.1711, 0.8852, 0.2617], ["H", "2i", 0.1807, 0.4695, 0.0111], ["H", "2i", 0.1244, 0.0632, 0.1654], ["H", "2i", 0.2525, 0.1105, 0.6471], ["H", "2i", 0.3545, 0.4822, 0.6834], ["H", "2i", 0.3742, 0.0175, 0.9306], ["H", "2i", 0.4587, 0.2504, 0.0729], ["H", "2i", 0.4713, 0.7922, 0.4185], ["H", "2i", 0.4574, 0.7882, 0.1839], ["Ni", "1a", 0, 0, 0], ["C", "2i", 0.0332, 0.4086, 0.351], ["C", "2i", 0.0118, 0.3138, 0.7936], ["C", "2i", 0.0913, 0.431, 0.7252], ["C", "2i", 0.1588, 0.7574, 0.5307], ["C", "2i", 0.1773, 0.7543, 0.9336], ["C", "2i", 0.2036, 0.9464, 0.6012], ["C", "2i", 0.2649, 0.8562, 0.5355], ["C", "2i", 0.2856, 0.3947, 0.7325], ["C", "2i", 0.2995, 0.1359, 0.8717], ["C", "2i", 0.3023, 0.0396, 0.5989], ["C", "2i", 0.3207, 0.4825, 0.0063], ["C", "2i", 0.3442, 0.6233, 0.9654], ["C", "2i", 0.3911, 0.245, 0.806], ["C", "2i", 0.4258, 0.8608, 0.4696], ["C", "2i", 0.4684, 0.0459, 0.5329], ["C", "2i", 0.4757, 0.3599, 0.0409], ["O", "2i", 0.0247, 0.7616, 0.8775], ["O", "2i", 0.1804, 0.9664, 0.1668], ["O", "2i", 0.1626, 0.731, 0.4285], ["O", "2i", 0.2023, 0.8481, 0.9681]], "relaxed_in": "r²SCAN+rVV10", "starting_structure": "a measured one from the Crystallography Open Database"}, "values": {"gap_slope_with_pressure_meV_per_GPa": -76.0, "gap_slope_with_log_volume_eV": 0.95, "least_direct_gap_slope_with_log_volume_eV": 0.82, "log_moment_slope_with_log_volume": null, "hydrostatic_bulk_modulus_GPa": 12.4}, "ground_state": {"method": "r²SCAN+rVV10", "program": "dft", "energy_above_hull_meV_per_atom": 162, "band_gap_eV": 2.16, "magnetic_order": "ferromagnetic", "kind_of_order_is_decided_in_this_method": false}, "notes_on_the_results": {"notes": ["With 2% less and more volume (steps of 0.02 in ln V), and the shape and atoms relaxed, in the same magnetic order, the pressure changes by +0.26 and −0.23 GPa, which is a bulk modulus of 12.4 GPa. Each 1% of volume changes a by 0.67%, b by −0.10% and c by 0.45%, and the angles too.", "The r²SCAN+rVV10 gap changes by −15 meV when squeezed and by +23 meV when stretched, so dE/d ln V is 0.95 eV and dE/dP is −76.0 meV per GPa. The two sides differ, so that slope is rough.", "The least direct gap changes by −13 meV when squeezed and by +20 meV when stretched, so its dE/d ln V is 0.82 eV and its dE/dP is −66.1 meV per GPa.", "The moments are too weak for a slope, at 0.030 μB per atom. From the squeezed cell to the stretched one, the integral of the spin density's size is 0.030, 0.030 and 0.030 μB per atom.", "A slope of under 1 eV in the volume is within the method's error, so even its sign is unsure.", "The remaining notes are on the crystal's structure and ground state.", "Its volume ends 6% smaller than in the measured structure from which it began. The calculation leaves out thermal and zero-point expansion.", "The magnetic order is undecided, since the lowest states are too close to rank with confidence. The spins lie 7.5 Å or more apart and hardly couple, so they would be paramagnetic at all but the lowest temperatures."]}, "run_times": {"this_property": ["r²SCAN+rVV10 relaxation in a fixed cell, 11 runs (73 atoms, 64 k-points, spin-polarised): from 67 s (1 step) to 8.7 min (8 steps) on 16 vCPUs, summing to 52 min.", "r²SCAN+rVV10 single point with band energies, 3 runs (73 atoms, 64 k-points, bands at 64 k-points, spin-polarised): 67 to 88 s each on 16 vCPUs (AMD EPYC), summing to 4.0 min.", "Together these used 15 vCPU-hours."]}}